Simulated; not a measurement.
{"formula": "MnSb", "space_group": "P6_3/mmc", "property": "surface energy and work function", "of": {"face": "(1 0 -1 2)", "termination": "Sb, with 2 Mn at 0.38 Å beneath it as cut"}, "method": {"name": "r²SCAN on a slab", "program": "dft", "known_error": "In our r²SCAN tests on four faces of Fe and Ni, work functions were 0.25 to 1.0 eV too low, and Fe's mean surface energy matched measurement; other magnets' are untested."}, "notes": ["The slab was started in the crystal's magnetic order, and no other was tried at the face.", "The surface stress is rough: in our test on one face of a metal, it went from 0.8 to 1.9 N/m with the mesh and the thickness.", "The moments are sizes, for each element's outermost atoms, however deep those lie. Each is within a sphere whose radius is about 0.4 of its atom's shortest bond, so a change in that bond at the face changes the value by that alone.", "The cut breaks 15.7 Mn–Sb (2.80 Å) and 5.2 Mn–Mn (2.90 Å) bonds per nm², for the two new faces together.", "The slab is bare and stoichiometric. A learned potential (PET-OMat) chose its cut and starting positions, from which r²SCAN relaxed it. A reconstruction may have been missed, and no other thickness was tried.", "The values leave out spin–orbit coupling.", "The remaining notes are on the crystal's structure and ground state.", "r²SCAN can give a metal moments that are too large, or that the real one lacks, and can choose the wrong order.", "r²SCAN's large moments on Mn made several metals' volumes over 5% too large in our tests."], "values": {"surface_energy_J_per_m2": 0.7, "work_function_eV": 4.38, "tensile_surface_stress_averaged_over_directions_N_per_m": 1.1, "outer_atoms_move_out_from_slab_middle_A": {"Sb": 0.06}, "moment_within_spheres_of_topmost_atoms_μB": {"Mn": 4.19}, "their_moment_within_spheres_in_the_crystal_μB": {"Mn": 3.88}}, "structure": {"cell": {"a": 4.147, "c": 5.804}, "sites": [["Mn", "2a", 0, 0, 0], ["Sb", "2c", "1/3", "2/3", 0.25]], "relaxed_in": "r²SCAN", "starting_structure": "a measured one from the Crystallography Open Database", "slab": {"atoms": 20, "thickness_A": 11.3, "surface_cell": {"a": 4.15, "b": 9.23, "gamma": 90.0}}}, "ground_state": {"method": "r²SCAN", "program": "dft", "energy_above_hull_meV_per_atom": 0, "magnetic_order": "ferromagnetic"}, "run_times": {"this_property": ["The learned potential PET-OMat, first guess at the structure, which DFT may not use (4 atoms): 6 s on 4 vCPUs (AMD EPYC).", "The learned potential PET-OMat, screening and relaxations of candidate slabs, 4 runs (at most 96 atoms): from 25 s (1 face) to 58 s (13 faces) on 16 vCPUs, summing to 2.7 min.", "r²SCAN relaxation in a fixed cell, 4 runs (spin-polarised, cell with vacuum): from 22 s (12 atoms, 63 k-points, 4 steps) to 2.3 min (24 atoms, 54 k-points, 4 steps) on 16 vCPUs (AMD EPYC), summing to 5.0 min.", "r²SCAN single point, 5 runs (spin-polarised): from 34 s (12 atoms, 140 k-points, cell with vacuum) to 3.7 min (24 atoms, 112 k-points, cell with vacuum) on 16 vCPUs (AMD EPYC), summing to 7.3 min.", "r²SCAN single point, 2 runs (4 atoms, spin-polarised): 61 s (2,436 k-points) and 85 s (2,660 k-points) on 4 vCPUs.", "Together these used 4.2 vCPU-hours.", "These runs were for 4 cuts of its faces together."]}}